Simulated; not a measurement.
{"material": "amorphous Hf₆₈Zr₁₇Al₁₀Si₅ oxynitride with 50% N", "nominal_atomic_percent": {"Al": 3.91, "Hf": 26.56, "N": 30.47, "O": 30.47, "Si": 1.95, "Zr": 6.64}, "how_its_cells_were_made": "The learned potential PET-MAD-S 1.6 cooled 6 melts of about 103 atoms (starting temperature 4200 to 4500 K) at 92 to 99 K/ps, with its pressure corrected to DFT's, to 45% of their starting temperature, and then to 300 K in a few ps. VASP, in r²SCAN+rVV10 without spin, then relaxed each glass's atoms and volume at 0 K. Springs kept the hot anions from pairing. So fast a quench leaves more disorder than a real glass has, and the composition may really crystallise or unmix.", "cell": "Number 6 of 6. One cell's values scatter about the glass's.", "atoms_in_the_cell": {"Al": 4, "Hf": 28, "N": 32, "O": 32, "Si": 2, "Zr": 7}, "structure": {"method": "A learned potential's quench, last relaxed in r²SCAN+rVV10 by our DFT code.", "cubic_cell_side_angstrom": 10.962, "positions_angstrom": {"Al": [[5.5, 5.98, 1.39], [6.67, 3.2, 2.73], [9.12, 10.17, 0.09], [3.78, 10.82, 3.13]], "Hf": [[3.31, 10.89, 6.17], [9.83, 4.05, 3.08], [4.49, 2.75, 5.53], [4.01, 2.8, 0.78], [2.16, 2.5, 8.66], [6.52, 5.19, 9.06], [2.29, 5.39, 2.49], [1.54, 8.48, 5.55], [10.02, 3.66, 7.69], [2.87, 5.37, 10.42], [1.47, 3.84, 5.4], [6.53, 8.36, 10.03], [1.32, 6.32, 7.88], [3.39, 10.46, 10.62], [3.77, 8.4, 8.26], [9.94, 6.13, 5.3], [5.29, 2.16, 8.59], [7.43, 3.43, 6.16], [0.8, 7.77, 10.72], [9.34, 7.99, 8.4], [9.48, 5.51, 10.57], [0.58, 10.29, 8.49], [6.3, 0.57, 4.75], [7.54, 2.36, 0.13], [7.13, 9.44, 2.35], [7.34, 6.35, 3.79], [6.61, 8.32, 6.69], [10.04, 7.97, 2.57]], "N": [[4.66, 9.27, 6.31], [10.14, 9.37, 9.75], [2.79, 7.13, 6.52], [8.22, 8.3, 3.61], [5.86, 2.34, 1.31], [2.7, 9.59, 4.09], [8.95, 2.15, 6.8], [1.51, 6.04, 0.77], [5.8, 6.76, 5.22], [5.53, 4.02, 7.16], [6.31, 2.73, 4.45], [1.67, 1.92, 4.6], [3.78, 1.47, 9.97], [3.01, 7.2, 3.22], [3.99, 4.99, 1.17], [9.83, 10.53, 7.11], [2.51, 7.16, 9.42], [4.71, 9.21, 9.86], [0.41, 1.8, 2.03], [4.29, 0.88, 4.62], [0.12, 5.13, 6.62], [8.67, 7.49, 6.39], [7.05, 1.46, 9.34], [8.41, 4.76, 4.84], [7.43, 9.17, 8.35], [7.4, 9.56, 0.38], [0.62, 4.8, 3.82], [6.19, 1.35, 6.73], [10.7, 6.49, 9.25], [10.88, 7.88, 4.54], [3.41, 4.44, 5.19], [0.77, 2.53, 7.11]], "O": [[7.57, 0.31, 3.14], [5.87, 7.46, 2.46], [9.33, 6.09, 3.03], [3.03, 1.05, 2.04], [1.63, 9.63, 10.35], [2.69, 3.34, 2.45], [2.77, 10.19, 8.22], [2.42, 4.57, 8.38], [9.82, 2.3, 4.25], [10.17, 3.64, 9.63], [3.42, 9.56, 1.63], [9.26, 1.07, 0.35], [5.39, 9.93, 3.38], [7.7, 4.3, 10.55], [8.34, 2.75, 2.19], [0.77, 1.18, 9.5], [5.86, 6.46, 10.71], [1.31, 10.45, 6.25], [3.55, 1.79, 7.23], [0.43, 8.26, 7.39], [1.97, 3.36, 10.63], [10.22, 4.2, 1.06], [6.61, 4.99, 2.43], [9.89, 7.16, 0.73], [8.05, 6.75, 9.5], [5.02, 3.88, 9.79], [8.11, 4.6, 7.81], [9.53, 9.88, 1.81], [0.98, 8.58, 1.85], [5.49, 6.95, 8.04], [7.41, 10.03, 5.75], [10.24, 10.72, 4.25]], "Si": [[2.4, 8.68, 2.6], [1.86, 1.99, 2.91]], "Zr": [[9.35, 9.29, 5.43], [7.84, 0.43, 7.67], [4.58, 8.13, 4.2], [0.12, 2.48, 0.14], [4.43, 5.71, 6.41], [9.56, 0.9, 2.69], [10.74, 1.18, 5.77]]}}, "density": {"method": "The volume that VASP's r²SCAN+rVV10 gave after the learned potential's quench.", "known_error": "It was 4% from the measured density (root mean square) in 45 oxide glasses and dense films.", "g_per_cm3": 8.52}, "thermal_conductivity": {"method": "Calculated by the harmonic theory of Allen and Feldman, in r²SCAN+rVV10 without spin, by our plane-wave PAW DFT code. That relaxed the cell's atoms again at its volume, to 0.003 eV/Å, and found its force constants by perturbation theory, at 500 eV and Γ. They were interpolated to 4×4×4 wavevectors, with the long-ranged forces of the Born charges. A mode's diffusivity sums its couplings to the others by the heat flux, and we gave that sum's delta function a Gaussian's standard deviation of 1.1 meV, which is four spacings of the lower half of the modes. The modes have Bose–Einstein statistics, and the structure is frozen at every temperature. Anharmonicity, the long free paths of sound waves, any electrons' heat and a film's interfaces are left out.", "known_error": "It usually reads low, and it failed its check on films. For about 55 bulk oxide glasses at room temperature, it gave a median 0.8 of the measured value, and 0.65 to 1.1 for eight in ten. About a quarter of those were measured as diffusivities, which we multiplied by our own heat capacities. For 19 oxide and nitride films the median was 0.8 too, but that range was 0.5 to 1.6, and it predicted the changes between one laboratory's films no better than assuming none. In–Zn and In–Ga–Zn oxides read 0.45 to 0.75, and no oxide of Hf or Zr could be checked. Other temperatures are nearly unchecked, and the cold values can be much lower still, as Si₃N₄'s was at 100 K.", "at_300_k_w_per_m_k": 0.803, "along_x_y_and_z_at_300_k_w_per_m_k": [0.807, 0.803, 0.8], "by_temperature_w_per_m_k": {"100 K": 0.385, "150 K": 0.535, "200 K": 0.652, "250 K": 0.739, "300 K": 0.803, "400 K": 0.885, "500 K": 0.931, "600 K": 0.958}}, "dielectric_response": {"method": "Perturbation theory in r²SCAN+rVV10 by our DFT code, on a shifted 2×2×2 mesh, with the ions' part from the harmonic modes at Γ. One soft mode can dominate that part in a cell.", "known_error": "These weren't themselves checked against measurements. In 356 oxide cells both constants were a median 2% above those of a method in VASP, whose static constant erred by about 25% against measured oxides. That one was 1.6 to 1.8 times too high for five of nine films with much La or Zr, and only 0.4 to 0.6 of the four highest measured constants, those of Nb₂O₅, SrTa₂O₆, LaLuO₃ and a bismuth borate.", "electronic_dielectric_constant": 5.79, "static_dielectric_constant": 21.7, "mean_born_charges_e": {"Al": 3.12, "Hf": 4.74, "N": -3.24, "O": -2.63, "Si": 3.49, "Zr": 5.06}}, "run_times": ["r²SCAN+rVV10 relaxation, perturbation theory with a field and Allen–Feldman sums in our DFT code (105 atoms): 1,045 s on 16 vCPUs (Intel Xeon)."]}